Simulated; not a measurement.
{"formula": "Ba3Fe2RhO9", "space_group": "P-3m1", "property": "dielectric response", "method": {"name": "r²SCAN+U (U = 2.5 eV on Fe) finite displacements for the vibrations and the Born charges, by forces and Berry phases, and HSE06 perturbation theory for the electronic permittivity, at 0 K, in its magnetic order", "program": "dft", "known_error": "In our tests of this method on magnetic insulators in which HSE06 gave a value, most of them with a U, the electronic permittivity was typically 5% from the measured one (12 crystals, whose mean errors reached 10%), and the static one typically 7% (15, many measured at room temperature, whose mean errors reached 21%), but no tested crystal had a moment on a 4d or 5d metal."}, "notes": ["Perturbation theory here doesn't take r²SCAN with spin, so the electronic permittivity is HSE06's, on the same structure.", "The indices and the reflectance, at normal incidence, hold well below the gap and above the vibrations, and the polarisability is by Clausius and Mossotti's relation. A single permittivity is a mean over directions, and the single index and the reflectance follow from the mean electronic permittivity. The principal indices are listed lowest first, and the birefringence is their spread.", "Tensors have x along a and y in the plane of a and b, and a Born tensor is that of the atom at its site's listed position, with a row for each direction of the field. An element's sites are numbered in the structure's order.", "The listed frequencies are harmonic, at Γ and transverse, with each degenerate set given once. Stability away from Γ wasn't calculated.", "The remaining notes are on the crystal's structure and ground state.", "r²SCAN+U can choose the wrong magnetic order, or give one to a crystal that really has none."], "caution": "Some of these results are doubtful; see the notes after them.", "structure": {"cell": {"a": 5.693, "c": 6.982}, "sites": [["Ba", "1a", 0, 0, 0], ["Ba", "2d", "1/3", "2/3", 0.3359], ["Fe", "2d", "1/3", "2/3", 0.8543], ["Rh", "1b", 0, 0, 0.5], ["O", "3e", 0.5, 0, 0], ["O", "6i", 0.1618, 0.8382, 0.6605]], "relaxed_in": "r²SCAN+U (U = 2.5 eV on Fe)", "starting_structure": "a calculated one from the Alexandria database"}, "values": {"static_permittivity": 50.0, "electronic_permittivity": 7.59, "ionic_permittivity": 42.4, "refractive_index": 2.75, "principal_refractive_indices": [2.691, 2.786, 2.786], "birefringence": 0.094, "reflectance_below_the_gap": 0.218, "electronic_polarisability_Å3_per_formula_unit": 32.1, "static_permittivity_tensor": [[59.5, 0, 0], [0, 59.5, 0], [0, 0, 31.0]], "electronic_permittivity_tensor": [[7.76, 0, 0], [0, 7.76, 0], [0, 0, 7.24]], "born_charges_e": [{"site": "Ba1", "mean": 2.73, "tensor": [[2.13, 0, 0], [0, 2.13, 0], [0, 0, 3.93]]}, {"site": "Ba2", "mean": 2.79, "tensor": [[3.1, 0, 0], [0, 3.1, 0], [0, 0, 2.17]]}, {"site": "Fe", "mean": 5.16, "tensor": [[5.33, 0, 0], [0, 5.33, 0], [0, 0, 4.81]]}, {"site": "Rh", "mean": 7.29, "tensor": [[7.54, 0, 0], [0, 7.54, 0], [0, 0, 6.79]]}, {"site": "O1", "mean": -2.93, "tensor": [[-2.34, 0, 0], [0, -3.49, -0.57], [0, -0.79, -2.96]]}, {"site": "O2", "mean": -2.85, "tensor": [[-3.54, 1.0, -1.43], [1.0, -2.39, 0.82], [-1.09, 0.63, -2.63]]}], "infrared_active_frequencies_cm-1": [95, 107, 135, 150, 151, 194, 210, 280, 310, 338, 377, 410, 469, 525, 532, 711], "permittivity_that_each_adds": [11.0, 0.01, 12.7, 1.51, 0.36, 3.6, 6.31, 0.55, 2.31, 1.86, 0.2, 0.0, 0.25, 1.23, 0.51, 0.0], "other_optical_frequencies_cm-1": [113, 114, 181, 189, 204, 237, 276, 283, 377, 406, 428, 627], "highest_polar_longitudinal_frequency_cm-1": 713}, "ground_state": {"method": "r²SCAN+U", "program": "dft", "energy_above_hull_meV_per_atom": 15, "magnetic_order": "antiferromagnetic"}, "notes_on_the_results": {"notes": ["Of the 42.4 that the ions add to the mean permittivity, 12.7 comes from the vibration at 135 cm⁻¹ (kinetic energy 52% Ba, 26% O and 13% Fe), 11.0 from that at 95 cm⁻¹ (47% Ba, 24% Fe and 20% O) and 6.31 from that at 210 cm⁻¹ (90% O). The polar vibrations' mean frequency, weighted by what each adds and taken over inverse squares, is 136 cm⁻¹.", "The lowest optical vibration's kinetic energy is 47% Ba, 24% Fe and 20% O, and the highest one's 95% O.", "Where the gap without exact exchange is narrow or closed, as it is here, HSE06's electronic permittivity can be far off.", "The structure's symmetry forbids piezoelectricity.", "A comparison in PBEsol, with a U of 3.5 eV on Fe and 3.5 eV on Rh, on the crystal relaxed again, gave no result. In PBEsol+U the least direct gap is only 0.20 eV, under our limit of 0.3 eV, below which the response to a field may not be converged. That relaxation, and any run in PBEsol with phonons or Berry phases, count in this record's times, but not in its values.", "The remaining notes are on the crystal's structure and ground state.", "The crystal lies 15 meV per atom above another structure of this formula, one built by analogy with a form of Ba₃Fe₂TiO₉, in space group P6_3mc.", "The crystal has moments on Rh, which has no U, and in our tests on such compounds the gap in r²SCAN+U was typically a third of HSE06's.", "The ground state leaves out spin–orbit coupling, which is strong on Rh, and can change or remove the moments, and with them the order and any gap."]}, "run_times": {"this_property": ["r²SCAN+U finite-difference Γ-point phonons with their ground state (30 atoms, 144 k-points, spin-polarised): 11 min on 16 vCPUs (Intel Xeon).", "r²SCAN+U single point with Berry-phase polarisation, 13 runs (30 atoms, 147 k-points, spin-polarised): 31 s to 2.6 min each on 16 vCPUs, summing to 19 min.", "HSE06 single point (30 atoms, 36 k-points, spin-polarised): 7.6 min on 16 vCPUs (Intel Xeon).", "HSE06 DFPT permittivity and Born charges with their ground state (30 atoms, 36 k-points, further k-points of its own for the field's response, spin-polarised): 16 min on 32 vCPUs (AMD EPYC).", "PBEsol+U single point, 4 runs (30 atoms, 36 k-points, spin-polarised): 20 to 47 s each on 4 vCPUs (Intel Xeon), summing to 1.9 min.", "PBEsol+U single point, 2 runs (30 atoms, spin-polarised): 21 s (144 k-points) and 23 s (192 k-points) on 16 vCPUs (Intel Xeon).", "PBEsol+U search for the lowest filling of the orbitals (30 atoms, 9 k-points, spin-polarised, light settings): 11 s on 4 vCPUs (Intel Xeon).", "PBEsol+U relaxation (30 atoms, 75 k-points, spin-polarised, 6 steps): 41 s on 16 vCPUs (Intel Xeon).", "PBEsol+U single point with band energies, 3 runs (30 atoms, 144 k-points, spin-polarised): from 22 s (bands at 11 k-points) to 40 s (bands at 57 k-points) on 16 vCPUs, summing to 85 s.", "Together these used 19 vCPU-hours."]}}